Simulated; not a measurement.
{"formula": "K2MnBr5", "space_group": "I4mm", "property": "band gap", "method": {"name": "HSE06, without phonons or spin–orbit coupling", "program": "dft", "known_error": "We have no test on such magnets, and in our tests on 44 magnetic insulators of 3d metals HSE06 missed the measured gap by 0.7 eV on average."}, "notes": ["The least direct gap is taken within one spin.", "HSE06 can hold up moments and open a false gap in a compound that is really a metal, as many with one d electron or a mixed valence are.", "Coordinates of k are in the reciprocal axes of the conventional cell.", "The remaining notes are on the crystal's structure and ground state.", "r²SCAN+U+rVV10 can choose the wrong magnetic order, or give one to a crystal that really has none."], "structure": {"cell": {"a": 7.636, "c": 9.046}, "sites": [["K", "4b", 0, 0.5, 0], ["Mn", "2a", 0, 0, 0.2132], ["Br", "2a", 0, 0, 0.9393], ["Br", "8c", 0.2271, 0.2271, 0.2557]], "relaxed_in": "r²SCAN+U+rVV10 (U = 1.7 eV on Mn)", "starting_structure": "a calculated one from the Alexandria database"}, "values": {"band_gap_eV": 1.11, "gap_type": "indirect", "valence_top_at": "zone-boundary point k = (0.5, 0, 0.5)", "conduction_bottom_at": "zone-boundary point k = (0.5, 0.5, 0.5)", "least_direct_gap_eV": 1.2, "least_direct_gap_at": "zone-boundary point k = (0.5, 0.5, 0)", "sizes_of_the_largest_moments_within_atomic_spheres_μB": {"Mn": 3.96}}, "ground_state": {"method": "r²SCAN+U+rVV10", "program": "dft", "energy_above_hull_meV_per_atom": 71, "band_gap_eV": 0.52, "magnetic_order": "ferromagnetic"}, "notes_on_the_results": {"notes": ["Both edges belong to the majority spin."]}, "run_times": {"this_property": ["HSE06 single point with band energies (8 atoms, 3×3×3 k-mesh, bands at 5 k-points, spin-polarised): 32 s on 16 vCPUs (Intel Xeon)."]}}